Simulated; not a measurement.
{"formula": "In2S3", "space_group": "Imm2", "property": "infrared spectrum", "method": {"name": "r²SCAN+rVV10, from the harmonic vibrations at Γ and the Born charges, with the response to a field in r²SCAN", "program": "dft", "known_error": "In our tests of r²SCAN on 200 measured infrared and Raman lines of 41 crystals, half of the frequencies were within 1.6% and nine in ten within 7%, soft ones worst, but no intensity was compared with a measurement."}, "notes": ["By symmetry, the optical modes are 2A2, seen in Raman spectra alone; and 4A1 + 2B1 + 4B2, seen in both Raman and infrared spectra.", "Only a few kinds of bond are examined in naming a mode's motion, so it may also stretch others.", "The lines are at their harmonic, transverse frequencies. Stability away from Γ wasn't calculated. Intensities are areas, averaged over directions and for a mole of the formula as it's written. A relative one has the largest as 100, and is null where symmetry forbids the line. Brackets give the direction of the field that is absorbed. Only the main shares of the kinetic energy are given.", "The remaining notes are on the crystal's structure and ground state.", "The gap in r²SCAN+rVV10 is typically 20 to 30% too narrow, by our tests."], "structure": {"cell": {"a": 3.944, "b": 11.964, "c": 5.482}, "sites": [["In", "4d", 0, 0.1565, 0], ["S", "2a", 0, 0, 0.2718], ["S", "4d", 0, 0.3409, 0.2165]], "relaxed_in": "r²SCAN+rVV10", "starting_structure": "a calculated one from the Alexandria database"}, "values": {"infrared_active_lines": 10, "strongest_line_cm-1": 261, "its_intensity_km_per_mol": 503, "total_intensity_km_per_mol": 1539, "highest_polar_longitudinal_frequency_cm-1": 386, "lines": [{"frequency_cm-1": 45, "symmetry": "B1 (∥ a)", "relative_intensity": 11, "raman_active": true, "kinetic_energy": "S 90%"}, {"frequency_cm-1": 66, "symmetry": "A2", "relative_intensity": null, "raman_active": true, "kinetic_energy": "In 88%"}, {"frequency_cm-1": 104, "symmetry": "B2 (∥ b)", "relative_intensity": 0, "raman_active": true, "kinetic_energy": "In 75%, S 25%"}, {"frequency_cm-1": 114, "symmetry": "A1 (∥ c)", "relative_intensity": 5, "raman_active": true, "kinetic_energy": "In 82%, S 18%"}, {"frequency_cm-1": 208, "symmetry": "A1 (∥ c)", "relative_intensity": 4, "raman_active": true, "kinetic_energy": "S 91%"}, {"frequency_cm-1": 243, "symmetry": "B2 (∥ b)", "relative_intensity": 32, "raman_active": true, "kinetic_energy": "S 67%, In 33%"}, {"frequency_cm-1": 261, "symmetry": "B1 (∥ a)", "relative_intensity": 100, "raman_active": true, "kinetic_energy": "S 80%, In 20%", "motion": "stretches In–S"}, {"frequency_cm-1": 285, "symmetry": "A2", "relative_intensity": null, "raman_active": true, "kinetic_energy": "S 88%", "motion": "stretches In–S"}, {"frequency_cm-1": 296, "symmetry": "A1 (∥ c)", "relative_intensity": 75, "raman_active": true, "kinetic_energy": "S 79%, In 21%", "motion": "stretches In–S"}, {"frequency_cm-1": 308, "symmetry": "B2 (∥ b)", "relative_intensity": 44, "raman_active": true, "kinetic_energy": "S 90%", "motion": "stretches In–S"}, {"frequency_cm-1": 338, "symmetry": "A1 (∥ c)", "relative_intensity": 0, "raman_active": true, "kinetic_energy": "S 82%, In 18%", "motion": "stretches In–S"}, {"frequency_cm-1": 360, "symmetry": "B2 (∥ b)", "relative_intensity": 34, "raman_active": true, "kinetic_energy": "S 88%", "motion": "stretches In–S"}]}, "ground_state": {"method": "r²SCAN+rVV10", "program": "dft", "energy_above_hull_meV_per_atom": 69, "magnetic_order": "none"}, "notes_on_the_results": {"notes": ["The Born charges, as means over directions and each element's atoms, are 2.83 for In and −1.89 for S. A line's dipole needn't follow from the mean Born charges, since their principal values run from −2.58 to −0.97 for S.", "The remaining notes are on the crystal's structure and ground state.", "The crystal lies 69 meV per atom above another structure of this formula, a measured one (COD 4000813) in space group I4_1/amd."]}, "run_times": {"this_property": ["r²SCAN+rVV10 finite-difference Γ-point phonons with their ground state, 2 runs (5 atoms): 38 s (200 k-points) and 82 s (648 k-points) on 16 vCPUs (Intel Xeon).", "r²SCAN DFPT permittivity and Born charges with their ground state (5 atoms, 200 k-points, further k-points of its own for the field's response): 35 s on 16 vCPUs (Intel Xeon).", "Together these used 41 vCPU-minutes."]}}